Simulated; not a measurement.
{"formula": "Bi2MgO5", "space_group": "P2_1/c", "property": "elastic stiffness", "method": {"name": "r²SCAN, from the stresses under strains of about 1% with the atoms relaxed, at 0 K", "program": "dft", "known_error": "In our tests of r²SCAN on semiconductors and insulators without moments, the bulk modulus was typically 6% from the measured one (167 crystals), and the shear modulus 4%, mostly too high (57)."}, "notes": ["The constants are the independent ones, in Voigt's notation, with x along a and y in the plane of a and b.", "The first three moduli are a polycrystal's, as Hill's means of Reuss's and Voigt's bounds, and they give the sound speeds and the Debye temperature. The hydrostatic bulk modulus is a single crystal's, in the limit of zero pressure. The minimum conductivity is Cahill's estimate of what vibrations alone would carry in the same solid fully disordered, at high temperature, and isn't the crystal's.", "An elastically stable crystal can still have unstable vibrations.", "The values leave out spin–orbit coupling.", "The remaining notes are on the crystal's structure and ground state.", "The gap in r²SCAN is typically 20 to 30% too narrow, by our tests."], "caution": "Some of these results are doubtful; see the notes after them.", "structure": {"cell": {"a": 5.355, "b": 11.277, "c": 8.261, "beta": 110.1}, "sites": [["Bi", "4e", 0.0388, 0.1382, 0.1122], ["Bi", "4e", 0.2299, 0.5864, 0.9639], ["Mg", "4e", 0.4158, 0.0936, 0.8558], ["O", "4e", -0.0151, 0.5795, 0.1239], ["O", "4e", 0.0473, 0.1652, 0.745], ["O", "4e", 0.253, -0.0108, 0.9885], ["O", "4e", 0.3524, 0.7414, 0.5371], ["O", "4e", 0.4906, 0.5181, 0.8388]], "relaxed_in": "r²SCAN", "starting_structure": "a calculated one from the Alexandria database"}, "values": {"bulk_modulus_GPa": 72.2, "shear_modulus_GPa": 34.0, "young_modulus_GPa": 88.2, "poisson_ratio": 0.3, "elastically_stable": true, "elastic_constants_GPa": {"C11": 138, "C12": 61.2, "C13": 37.0, "C22": 204, "C23": 48.0, "C33": 99.1, "C44": 37.4, "C55": 26.4, "C66": 35.0, "C15": -1.0, "C25": 1.7, "C35": 26.2, "C46": 14.1}, "density_g_per_cm3": 7.4, "hydrostatic_bulk_modulus_GPa": 62.8, "bulk_modulus_bounds_GPa": [62.8, 81.5], "shear_modulus_bounds_GPa": [28.6, 39.4], "universal_anisotropy_index": 2.2, "bulk_over_shear_modulus": 2.12, "young_moduli_along_x_y_z_GPa": [110, 163, 57.7], "linear_compressibilities_along_x_y_z_per_TPa": [3.64, 1.32, 11.0], "longitudinal_sound_speed_km_per_s": 3.98, "transverse_sound_speed_km_per_s": 2.14, "mean_sound_speed_km_per_s": 2.39, "debye_temperature_K": 291, "minimum_lattice_thermal_conductivity_W_per_m_K": 0.77}, "ground_state": {"method": "r²SCAN", "program": "dft", "energy_above_hull_meV_per_atom": 97, "magnetic_order": "none"}, "notes_on_the_results": {"notes": ["The crystal is so anisotropic that its polycrystal's shear modulus, and what follows from that, is only a rough guide.", "The remaining notes are on the crystal's structure and ground state.", "Another structure of this formula, one from the Materials Project in space group Pbca, lies 63 meV per atom below the crystal."]}, "run_times": {"this_property": ["r²SCAN relaxation in a fixed cell for the elastic constants, 9 runs (32 atoms, 48 k-points): from 48 s (4 steps) to 96 s (7 steps) on 16 vCPUs (Intel Xeon), summing to 11 min."]}}